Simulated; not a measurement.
{"formula": "Hf2InC", "space_group": "P6_3/mmc", "property": "Seebeck coefficient against doping and temperature", "of": {"carriers": "electrons"}, "method": {"name": "Boltzmann equation at a constant relaxation time, on HSE06's bands with spin–orbit coupling, as our own script fitted them to its levels and r²SCAN's", "program": "The DFT code and BoltzTraP2 26.3.1", "known_error": "In our tests on five undoped semimetals at 300 K, it had the wrong sign in two, and missed the measured coefficients by 8 to 79 μV/K, while it gave another, Fe₂VAl, a false gap of about 1 eV. In later tests with the DFT code on ScAs and WSi₂, whose bands overlap by over 1 eV, it had the right signs, and missed their small coefficients by up to 7 μV/K. Our only test on a doped crystal whose bands overlap by over 0.1 eV in r²SCAN was Cu₃SbSe₄, which is really a semiconductor, and there it missed measured coefficients by up to 370 μV/K."}, "notes": ["Each mass is that of one parabolic band with as many electrons and the same conductivity or Seebeck coefficient. Those are of the electrons alone, and count the undoped crystal's own among them. The Seebeck mass is null where no such band was found.", "The values without an axis are for grains of all orientations side by side.", "While one sign of carrier conducts, the coefficient depends on how the relaxation time changes with energy, and not on its length. The second set of values has scattering in proportion to the density of states, which in doped crystals missed measurements by more, nearly always falling short, and sometimes had the wrong sign. Among undoped semimetals it had the measured sign in CoSi, NbP, NbAs, TaAs and ScAs, but on r²SCAN's bands not in Fe₂VAl.", "Doping only moves the Fermi level in the static crystal's bands, which is crude at 10²¹ per cm³. Phonon drag and polarons are left out, and whether the crystal can be so doped or so heated isn't calculated."], "caution": "Some of these results are doubtful; see the notes after them.", "structure": {"cell": {"a": 3.314, "c": 14.784}, "sites": [["Hf", "4f", "1/3", "2/3", 0.5824], ["In", "2c", "1/3", "2/3", 0.25], ["C", "2a", 0, 0, 0]], "relaxed_in": "r²SCAN", "starting_structure": "a calculated one from the Materials Project"}, "values": {"seebeck_coefficient_microvolt_per_K": null}, "ground_state": {"method": "r²SCAN", "program": "dft", "energy_above_hull_meV_per_atom": 0, "magnetic_order": "none"}, "notes_on_the_results": {"notes": ["The interpolation misses further points by about 16 meV, which is more than our check allows. So the figures are only a guide, and aren't counted as this crystal's values.", "The bands are r²SCAN's, corrected by a fit to HSE06's own levels at 52 k-points. Near the edges the fit misses a point that is left out of it by about 11 meV, on average.", "The bands have an overlap of 2.96 eV, against an overlap of 2.53 eV in r²SCAN with spin–orbit coupling. A narrow gap or an overlap can change much with the method, and these results with it. HSE06 was made self-consistent on a thin k-mesh, which can widen a narrow gap by about 0.05 eV.", "Within 0.3 eV of their bottom, the conduction bands have minima at a point near k = (0.42, 0, 0.5) (6 valleys) and at K (2 valleys, 0.16 eV higher). Here k is in the reciprocal axes of the conventional cell. Valleys with a barrier of under 15 meV between them count as one.", "BoltzTraP2 interpolated the bands from 715 k-points that symmetry leaves distinct, and misses further points in and around the overlap by about 16 meV.", "If the real crystal has a gap, even HSE06 may leave it too narrow or closed, since the structure was relaxed without one, which can move the bonds that set it.", "The undoped crystal's own electrons and holes change the coefficient by 10 μV/K or more up to 10²¹ per cm³ at 300 K, up to 10²¹ at 600 K and up to 10²¹ at 900 K, and the second set's often at heavier doping and lower temperature too. Those values, of which some even have their sign reversed, hang on the overlap, and on giving electrons and holes the same relaxation time.", "The undoped values hang on the overlap, and the coefficient above all on the assumption that electrons and holes have the same relaxation time. At 300, 600 and 900 K the two sets disagree even in its sign, so the bands alone don't settle it.", "The highest power factor is sought among the dopings of 10¹⁷ to 10²¹ per cm³ that give the coefficient the carriers' own sign, and leave the Fermi level within 0.5 eV of the overlap. At 300 K it is still rising at one of those limits. At 600 and 900 K there is no such doping. At 300 K its coefficient is under 100 μV/K in size, so the carriers' own conduction of heat would leave a poor thermoelectric."]}, "run_times": {"this_property": ["r²SCAN+SOC single point with band energies, 12 runs (8 atoms, 441 k-points): from 15 s (bands at 10 k-points) to 31 s (bands at 49 k-points) on 16 vCPUs (AMD EPYC), summing to 4.4 min.", "Gaussian-process model of a hybrid's correction to the bands, 4 runs: 1 to 2 s each on 4 vCPUs (AMD EPYC), summing to 7 s.", "HSE06+SOC single point with band energies, 4 runs (8 atoms, 50 k-points, light settings): from 6.9 min to 10 min (both of those: bands at 9 k-points) on 16 vCPUs (AMD EPYC), summing to 35 min.", "BoltzTraP2, band interpolation and Boltzmann transport (8 atoms, 11 bands, 715 irreducible k-points): 59 s on 4 vCPUs (AMD EPYC).", "BoltzTraP2, band interpolation and search for valleys (8 atoms, 11 bands, 715 irreducible k-points): 44 s on 4 vCPUs (AMD EPYC).", "Together these used 11 vCPU-hours."]}}